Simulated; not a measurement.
{"formula": "Sr2Rh4InGa3", "space_group": "P-4m2", "property": "electric field gradients and quadrupole couplings", "method": {"name": "r²SCAN", "program": "dft", "known_error": "In our tests on 74 crystals, 83 quadrupole couplings of various elements lay typically 10% from the measured ones, and within 25% four times in five, though small ones can be far off."}, "notes": ["The gradients are for atoms at rest. Vzz is the tensor's principal value of largest size. A coupling is the size of eQVzz/h, for the isotope's tabulated quadrupole moment Q (Stone, IAEA, INDC(NDS)-0833, 2021). A site's number counts its element's sites in the structure's order.", "Spin–orbit coupling is left out, which can move the gradients at and beside In. In our tests it moved some heavy elements' by next to nothing, and Bi's in Bi₂Se₃ by over half."], "caution": "Some of these results are doubtful; see the notes after them.", "structure": {"cell": {"a": 4.396, "c": 10.227}, "sites": [["Sr", "2g", 0, 0.5, 0.2343], ["Rh", "1a", 0, 0, 0], ["Rh", "1b", 0.5, 0.5, 0], ["Rh", "2g", 0, 0.5, 0.6372], ["In", "1c", 0.5, 0.5, 0.5], ["Ga", "1d", 0, 0, 0.5], ["Ga", "2g", 0, 0.5, 0.885]], "relaxed_in": "r²SCAN", "starting_structure": "a calculated one from the Alexandria database"}, "values": {"sites": {"Sr": {"Vzz_1e21_V_per_m2": 0.5, "asymmetry": 0.12, "isotope": "87Sr", "quadrupole_coupling_size_MHz": 3.66, "highest_NQR_line_MHz": 0.608}, "Rh1": {"Vzz_1e21_V_per_m2": 6.82, "asymmetry": 0.0}, "Rh2": {"Vzz_1e21_V_per_m2": 6.78, "asymmetry": 0.0}, "Rh3": {"Vzz_1e21_V_per_m2": -2.06, "asymmetry": 0.68}, "In": {"Vzz_1e21_V_per_m2": -2.19, "asymmetry": 0.0, "isotope": "115In", "quadrupole_coupling_size_MHz": 40.9, "highest_NQR_line_MHz": 6.82}, "Ga1": {"Vzz_1e21_V_per_m2": -1.24, "asymmetry": 0.0, "Vzz_axis": "along c", "isotope": "69Ga", "quadrupole_coupling_size_MHz": 5.15, "highest_NQR_line_MHz": 2.57}, "Ga2": {"Vzz_1e21_V_per_m2": -1.77, "asymmetry": 0.05, "Vzz_axis": "along c (towards a neighbouring Rh)", "isotope": "69Ga", "quadrupole_coupling_size_MHz": 7.33, "highest_NQR_line_MHz": 3.66}}}, "ground_state": {"method": "r²SCAN", "program": "dft", "energy_above_hull_meV_per_atom": 40, "magnetic_order": "none"}, "notes_on_the_results": {"notes": ["By Löwdin's projections, Ga1's p orbital along the axis of Vzz holds 0.72 electrons, and the two across it 0.65 each on average; Ga2's p orbital along the axis of Vzz holds 0.75 electrons, and the two across it 0.70 each on average. These counts move charge from anions to cations, so they compare only between sites with like neighbours, and to about 0.03 electron. In our tests an imbalance of under 0.2 electron followed the gradient poorly.", "At Sr, Rh1, Rh2, Rh3 and In, a coarser mesh of k-points may change the gradient by up to a quarter, or by 0.04 × 10²¹ V/m² where it is small."]}, "run_times": {"this_property": ["r²SCAN single point with electric field gradients, 2 runs (10 atoms): 17 s (968 k-points) and 25 s (1,960 k-points) on 16 vCPUs (AMD EPYC).", "r²SCAN single point (10 atoms, 432 k-points): 38 s on 4 vCPUs (AMD EPYC).", "Together these used 14 vCPU-minutes."]}}